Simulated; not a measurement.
{"subject": "Diffusion of one W adatom on Al(111) with Mo in a quarter of its top layer", "series": ["Adatoms on Al(111) with Mo in a quarter of its top layer, in which the adatom changes", "W adatoms on Al(111), with a solute in a quarter of its top layer, in which the solute changes"], "substrate": "The cell has Al₆₀Mo₄ and one adatom, in 11.35 × 11.35 Å at 60°, and is 22.5 Å high. It was cut from the fcc crystal (a = 4.014 Å in PBEsol), with close-packed rows along x, and its lowest 32 atoms are held. The added element's arrangement is a chosen model, p(2×2), and wasn't compared with others, such as mixed, clustered or misfitted ones. The clean slab was relaxed in each semilocal method, also from one random shake, which found nothing lower by over 0.02 eV. No other reconstruction was tried, whatever the real face does.", "method": {"PBEsol": "Plane-wave PAW in the DFT code, with a cutoff of 420 eV (the middle of a smooth one), 3 × 3 k-points centred on Γ, Gaussian smearing of 0.15 eV extrapolated to zero, and a dipole correction. Spin is collinear, with a free moment. Each site and saddle is converged to 0.03 eV/Å on DFT's own forces, and each saddle's DFT curvature along its path is negative or nearly zero, unless a doubt says otherwise. Forces had an SCF tolerance of 1e-6 eV an atom, which is looser than the default. Each energy had the default, and the program's search for lower electronic states. In a magnetic slab that search keeps the order of the slab's moments.", "r²SCAN+rVV10": "Converged in the same way at its own lattice constant (-0.6%), with a cutoff of 450 eV. Its points began at PBEsol's, and it had no search of its own for other sites or paths.", "RPBE": "Converged in the same way at its own lattice constant (+1.3%), with a cutoff of 420 eV. Its points began at PBEsol's, and it had no search of its own for other sites or paths.", "search": "The learned potential PET-MAD-S v1.6.0 and then PET-OMAD-S v1.0.0, corrected to this case's 29 PBEsol points, proposed the structures. From 9 unlike places it found 1 site and traced 4 paths between sites, and 2 exchanges with one surface atom, of which DFT followed the lowest if it came within about 0.6 eV of the hops. Every energy here is DFT's, but which sites a saddle joins, and the stability of each point in other directions, rest on that corrected potential.", "left_out": "The energies have no zero-point or thermal part, and no spin–orbit coupling. The cell is neutral, and the surface has no defects but those named."}, "known_errors": ["No measurement on a strained, capped, alloyed or partly covered metal was compared. Against 87 measured barriers on flat faces, mostly of metals, r²SCAN+rVV10's median error is 26% (0.08 eV), more often too high than too low, which misses our mark of 20%. Between cases that share an adatom or a substrate and differ by over 0.1 eV, it has the right order in 169 of 186 pairs, with a mean error of 47% of the mean difference. The measurements have errors too, and those of different laboratories sometimes differ severalfold. On the 67 that all three have, the median errors are 25% in r²SCAN+rVV10, 26% in PBEsol and 19% in RPBE.", "Against 26 measured adsorption energies of metal atoms, nearly all on metals, r²SCAN+rVV10's median error is 26% (0.53 eV; always guessing the measured median gives 15%), and it binds too strongly in 21. That misses our mark of 10%.", "A harder search from other starts, begun on another potential, was made for 24 random cases of this sort. It changed none of 31 barriers by over 0.03 eV, and 2 more had a value in only one of the searches. Rearranged structures are only met by chance, and it met one over 0.1 eV below the usual search's lowest in 1 of those cases. In one its lowest site was 1.6 eV (20%) higher.", "In 15 random cases on flat metals, two more layers with a finer k-mesh and more vacuum changed barriers by a mean of 0.01 eV (2% of their mean size) and at most 0.03 eV, and adsorption energies by a mean of 0.04 eV (1% or less of their mean size) and at most 0.14 eV. In 1 case the larger cell gave no barrier. In one more the two cells' lowest sites were unlike structures, 2.8 eV apart.", "In 11 random cases on flat metals, a wider cell changed barriers by a mean of 0.01 eV (3% of their mean size) and at most 0.07 eV, and adsorption energies by a mean of 0.04 eV (1% of their mean size) and at most 0.11 eV. In one more the two cells' lowest sites were unlike structures, 1.1 eV apart."], "meanings": "An adsorption energy is from the clean slab and the free atom, and is negative where the atom binds. A barrier for hopping is the highest saddle on the lowest route that was found from the adatom's lowest site to a copy of it, less that site's energy. A structure counts as rearranged, and not as a site, if an atom of the slab has left its place, or if the adatom lies over 2 Å below where it would touch the slab from above (by covalent radii). In an exchange the adatom takes a surface atom's place, and that atom becomes the adatom. Its barrier also counts from the lowest site.", "doubts": ["Some of these results are doubtful; see the notes after them."], "energies_eV": {"barrier for hopping, in the easiest direction": {"PBEsol": 2.195, "r²SCAN+rVV10": 2.042, "RPBE": 2.112}, "barrier for exchange with a surface atom": {"PBEsol": 0.518, "r²SCAN+rVV10": 0.503, "RPBE": 0.558}, "adsorption energy": {"PBEsol": -6.174, "r²SCAN+rVV10": -4.82, "RPBE": -4.934}}, "agreement_between_methods": ["The barrier for hopping spans 0.153 eV among these 3 methods, or 7% of their mean size.", "The adsorption energy spans 1.354 eV among these 3 methods, or 26% of their mean size.", "Of the easiest hop and exchange, exchange is lower in PBEsol, r²SCAN+rVV10 and RPBE.", "They agree on the sign of each energy that more than one of them gives."], "rates_per_second": {"about": "At 25, 100, 250 and 400 °C, for crossing one copy of that saddle from the site that its barrier counts from, by transition-state theory with no tunnelling or recrossing. The prefactors haven't been checked against measurements, and an error of 0.1 eV in a barrier changes a rate 49-fold at 25 °C and 5.6-fold at 400 °C.", "hopping, in the easiest direction": {"prefactor": "6.2e12, 7.8e12, 1.1e13, 1.4e13 (assumed to be kT/h, so these rates may be tenfold off or more)", "PBEsol": "4.9e-25, 1.8e-17, 7.8e-9, 5.2e-4", "r²SCAN+rVV10": "1.9e-22, 2.0e-15, 2.3e-7, 7.2e-3", "RPBE": "1.2e-23, 2.3e-16, 4.9e-8, 2.2e-3", "fastest_over_slowest": "3.9e2, 1.2e2, 30, 14"}, "exchange with a surface atom": {"prefactor": "6.2e12, 7.8e12, 1.1e13, 1.4e13 (assumed to be kT/h, so these rates may be tenfold off or more)", "PBEsol": "1.1e4, 7.8e5, 1.1e8, 1.9e9", "r²SCAN+rVV10": "2.0e4, 1.3e6, 1.6e8, 2.4e9", "RPBE": "2.3e3, 2.3e5, 4.6e7, 9.3e8", "fastest_over_slowest": "8.5, 5.5, 3.4, 2.6"}}, "routes_in_PBEsol": {"barrier for hopping, in the easiest direction": "Routes of this height span the whole plane. On the corrected potential one of them has 2 moves, of 1.4 and 4.2 Å, and advances by (2.8, 4.9) Å.", "barrier for exchange with a surface atom": "On the corrected potential the Mo atom that is pushed out ends 1.5 Å from where the adatom was."}, "sites_and_saddles_in_PBEsol": {"lowest site": {"nearest_neighbours_A": "1 Mo at 2.32", "height_over_the_clean_slab's_outermost_atom_A": 0.97, "most_displaced_atom_of_the_slab": "Mo, by 0.97 Å, with its neighbours 1 W at 2.32 Å", "adatom's_Bader_charge_e": -1.63, "adatom's_Hirshfeld_moment_muB": 0.0, "change_in_the_work_function_eV": -0.07, "atoms_around_the_adatom_A": "W 0.00 0.00 0.00; Mo 0.00 -1.77 -1.50; Al 1.57 1.87 -0.70; Al -1.57 1.87 -0.70; Al 0.00 0.64 -2.69; Al 2.63 -0.84 -0.91; Al -2.63 -0.84 -0.91; Al 1.55 -3.64 -0.71; Al -1.55 -3.64 -0.71; Al 1.58 -1.62 -3.47; Al -1.58 -1.62 -3.47"}, "saddle of the hop": {"energy_over_the_lowest_site_eV": 2.195, "nearest_neighbours_A": "1 Mo at 2.39, 1 Al at 2.45, 1 Al at 2.52", "height_over_the_clean_slab's_outermost_atom_A": 1.02, "most_displaced_atom_of_the_slab": "Al, by 1.33 Å, with its neighbours 1 W at 2.45, 1 Al at 2.45, 1 Al at 2.48, 1 Al at 2.53, 1 Al at 2.56, 1 Mo at 2.67, 1 Mo at 2.72 Å", "adatom's_Hirshfeld_moment_muB": 0.0, "change_in_the_work_function_eV": -0.09, "adatom's_rough_share_of_the_motion_along_the_path": 0.26, "atoms_around_the_adatom_A": "W 0.00 0.00 0.00; Mo -1.42 -1.47 -1.24; Al -1.34 1.22 -1.65; Al 1.32 -2.07 -0.58; Al 2.51 0.43 -0.78; Al 0.74 -0.24 -2.70; Mo 0.81 2.76 -1.33; Al -3.47 0.44 -0.54; Al -1.96 3.22 -0.32; Al -1.94 -0.37 -3.56"}, "saddle of the exchange": {"energy_over_the_lowest_site_eV": 0.518, "nearest_neighbours_A": "1 Mo at 2.34", "height_over_the_clean_slab's_outermost_atom_A": 0.58, "most_displaced_atom_of_the_slab": "Mo, by 1.48 Å, with its neighbours 1 W at 2.34 Å", "adatom's_Bader_charge_e": -1.56, "adatom's_Hirshfeld_moment_muB": 0.0, "change_in_the_work_function_eV": 0.0, "adatom's_rough_share_of_the_motion_along_the_path": 0.3, "atoms_around_the_adatom_A": "W 0.00 0.00 0.00; Mo 1.36 1.49 -1.18; Al -1.19 -2.23 -0.35; Al -0.94 -0.22 -2.45; Al -2.62 0.44 -0.27; Al 1.74 -2.09 -0.35; Al -0.95 2.84 -0.55; Al 1.80 -0.41 -2.90; Al 3.49 0.38 -0.34; Al 0.12 2.26 -3.17; Al 1.94 3.51 0.25; Al 0.30 -2.75 -2.92"}, "end of the exchange": {"place": "in the place of the atom that it pushed out", "nearest_neighbours_A": "1 Mo at 2.33", "height_over_the_clean_slab's_outermost_atom_A": -0.5, "most_displaced_atom_of_the_slab": "Mo, by 1.56 Å, with its neighbours 1 W at 2.33 Å", "adatom's_Bader_charge_e": -2.69, "adatom's_Hirshfeld_moment_muB": 0.0, "change_in_the_work_function_eV": -0.15, "atoms_around_the_adatom_A": "W 0.00 0.00 0.00; Mo 0.00 1.77 1.51; Al 1.58 0.12 -1.99; Al -1.58 0.12 -1.99; Al 1.55 -1.89 0.75; Al -1.55 -1.89 0.75; Al 0.00 2.39 -1.26; Al 0.00 -2.23 -1.74; Al 2.64 0.91 0.53; Al -2.64 0.91 0.54; Al 1.57 3.60 0.73; Al -1.57 3.60 0.73; Al 2.89 -2.42 -1.84; Al -2.89 -2.42 -1.84"}}, "clean_surface": {"work_function_eV": {"PBEsol": 4.23, "r²SCAN+rVV10": 4.25, "RPBE": 4.04}, "top_layer's_d_band_centre_from_the_Fermi_level_eV": {"PBEsol": {"Mo": -0.06}}, "largest_Hirshfeld_moment_of_an_atom_muB": {"PBEsol": 0.0, "r²SCAN+rVV10": 0.5, "RPBE": 0.0}}, "free_atom": {"moment_muB": {"PBEsol": 6.0, "r²SCAN+rVV10": 6.0, "RPBE": 6.0}, "note": "Each is that method's lowest state, while the real atom has 4 unpaired electrons (by ASE's table)."}, "notes_on_the_results": {"doubts": ["At the lowest site one of the slab's atoms has moved by 1.0 Å, so the adatom is partly embedded or the surface has buckled under it.", "The clean slab is magnetic in r²SCAN+rVV10 (up to 0.50 μB on an atom), but not in PBEsol and RPBE. That magnetism may be an error of the functional, which its values then carry."]}, "run_times": ["r²SCAN+rVV10 relaxation of a bulk metal in the DFT code (1 atoms): 7 s on 8 vCPUs (AMD EPYC).", "r²SCAN+rVV10 relaxation of a clean slab (64 atoms): 307 s on 16 vCPUs (AMD EPYC).", "PBEsol relaxation of a bulk metal in the DFT code (1 atoms): 5 s on 8 vCPUs (AMD EPYC).", "PBEsol relaxation of a clean slab, 2 runs (64 atoms): 10 to 16 s each on one H100.", "search for sites and paths on the learned potential PET-MAD-S v1.6.0 (65 atoms): 425 s on 8 vCPUs (AMD EPYC).", "PBEsol single points that steer the search in the DFT code, 10 runs (65 atoms): 8 to 27 s each on one H100.", "search for sites and paths on the learned potential PET-OMAD-S v1.0.0, corrected to the DFT points so far, 5 runs (65 atoms): 188 to 289 s each on 8 vCPUs (AMD EPYC, Intel Xeon).", "PBEsol points that settle a minimum, and its search for lower states, in the DFT code, 2 runs (65 atoms): 27 to 35 s each on one H100.", "PBEsol points that settle a saddle, and its search for lower states, in the DFT code, 2 runs (65 atoms): 40 to 45 s each on one H100.", "PBEsol single point of a clean slab, with the search for lower states, in the DFT code (64 atoms): 19 s on one H100.", "PBEsol states of a free atom in the DFT code (1 atoms): 13 s on 8 vCPUs (AMD EPYC).", "r²SCAN+rVV10 single point of a clean slab, with the search for lower states, in the DFT code (64 atoms): 26 s on one H100.", "r²SCAN+rVV10 states of a free atom in the DFT code (1 atoms): 31 s on 8 vCPUs (AMD EPYC).", "r²SCAN+rVV10 points that settle a minimum, and its search for lower states, in the DFT code (65 atoms): 39 s on one H100.", "r²SCAN+rVV10 points that settle a saddle, and its search for lower states, in the DFT code, 2 runs (65 atoms): 56 to 61 s each on one H100.", "RPBE relaxation of a bulk metal in the DFT code (1 atoms): 6 s on 8 vCPUs (AMD EPYC).", "RPBE relaxation of a clean slab, 2 runs (64 atoms): 21 to 25 s each on one H100.", "RPBE single point of a clean slab, with the search for lower states, in the DFT code (64 atoms): 15 s on one H100.", "RPBE states of a free atom in the DFT code (1 atoms): 13 s on 8 vCPUs (AMD EPYC).", "RPBE points that settle a minimum, and its search for lower states, in the DFT code (65 atoms): 22 s on one H100.", "RPBE points that settle a saddle, and its search for lower states, in the DFT code, 2 runs (65 atoms): 31 to 43 s each on one H100."]}